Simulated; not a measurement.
{"formula": "ScRh8", "space_group": "I4/mmm", "property": "plasma frequency and Fermi velocity", "method": {"name": "r²SCAN", "program": "The DFT code and BoltzTraP2 26.3.1", "known_error": "In our tests on 28 metals, its plasma frequencies missed the measured ones by 13% in the median and were mostly too high, most of all in the magnets Fe and FeSn, at 1.7 and 2.6 times the measured."}, "notes": ["BoltzTraP2 interpolated the bands from 7017 irreducible k-points. The sums over the Fermi surface are at 300 K, without spin–orbit coupling. The plasma frequency is Drude's, unscreened. All electrons are taken to have one mean free path λ, which isn't calculated. Correlations that make electrons heavier are left out.", "These are the figures of the magnetic order that is given, and can change much with that order."], "caution": "The crystal's structure or ground state is in some doubt; see the notes after the results.", "structure": {"cell": {"a": 8.17, "c": 3.845}, "sites": [["Sc", "2a", 0, 0, 0], ["Rh", "8h", 0.3293, 0.3293, 0], ["Rh", "8i", 0.3341, 0, 0]], "relaxed_in": "r²SCAN", "starting_structure": "a calculated one from the Open Quantum Materials Database"}, "values": {"plasma_frequency_eV": 4.25, "rms_fermi_velocity_1e5_m_per_s": 2.9, "resistivity_times_mean_free_path_1e-16_ohm_m2": 9.03, "lowest_plasma_frequency_eV": 3.9, "highest_plasma_frequency_eV": 4.88, "resistivity_times_mean_free_path_along_best_axis_1e-16_ohm_m2": 7.05, "resistivity_times_mean_free_path_along_worst_axis_1e-16_ohm_m2": 10.5, "spin_polarisation_of_current_percent": 8}, "ground_state": {"method": "r²SCAN", "program": "dft", "energy_above_hull_meV_per_atom": 99, "magnetic_order": "ferromagnetic", "kind_of_order_is_decided_in_this_method": false}, "notes_on_the_results": {"notes": ["The plasma frequency is 3.90 eV in the ab plane and 4.88 along c, with a root mean square of 4.25.", "The resistivity times λ is 10.5 × 10⁻¹⁶ Ω m² in the ab plane and 7.05 along c, with a harmonic mean of 9.03.", "The mean plasma frequency is 3.13 eV for the majority spin and 2.88 eV for the minority spin, which add in squares. In these sums the two spins have 0.57 and 0.61 states per eV and atom, with root-mean-square velocities of 3.08 and 2.72 × 10⁵ m/s. With one relaxation time, the current's spin polarisation is 8%, in favour of the majority spin.", "The remaining notes are on the crystal's structure and ground state.", "The magnetic order is undecided, since the lowest states are too close to rank with confidence. DFT often gives a metal weak moments that the real one lacks, so this one's may not be real."]}, "run_times": {"this_property": ["r²SCAN single point with band energies, 33 runs (9 atoms, 648 k-points, spin-polarised): from 14 s (bands at 332 k-points) to 51 s (bands at 439 k-points) on 16 vCPUs, summing to 14 min.", "BoltzTraP2, band interpolation and Boltzmann transport, 5 runs (9 atoms, 32 bands): from 7 s (159 irreducible k-points) to 67 s (2,584 irreducible k-points) on 4 vCPUs (AMD EPYC), summing to 1.9 min.", "BoltzTraP2, band interpolation and Boltzmann transport (9 atoms, 32 bands, 7,017 irreducible k-points): 4.8 min on 32 vCPUs (AMD EPYC).", "Together these used 6.3 vCPU-hours."]}}